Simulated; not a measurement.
{"formula": "La2Se3", "space_group": "R-3c", "property": "relaxed structure and formation energy", "method": {"name": "r²SCAN+rVV10", "program": "dft"}, "notes": ["A learned potential took the relaxation's first steps, and DFT finished it. No distortion of lower symmetry was looked for, except any that an order of spins or orbitals brings, so the crystal may be unstable against one.", "The hull is built from a list of measured and predicted phases of these elements, in the same method. Most of those were relaxed by a learned potential and then loosely by DFT, which in a few left the potential's cell as it was.", "The formation energy is relative to double hcp La and trigonal Se.", "The gap in r²SCAN+rVV10 is typically 20 to 30% too narrow, by our tests."], "values": {"formation_energy_eV_per_atom": -2.247, "energy_above_hull_meV_per_atom": 110, "cohesive_energy_eV_per_atom": 5.56, "band_gap_eV": 2.68, "gap_is_direct": false, "least_direct_gap_eV": 2.74, "density_g_per_cm3": 5.15, "volume_Å3_per_atom": 33.19, "magnetic_order": "none", "dimensions_of_bonding": 3, "is_polar": false, "nearest_neighbours_Å": {"La–Se": 2.97}, "neighbours": {"La": "6 Se (3 at 2.97 and 3 at 3.05 Å) [LaSe₆ octahedron, angles 79 to 104°]", "Se": "4 La (2 at 2.97 and 2 at 3.05 Å)"}, "lowest_mixture_of_other_formulas": [{"formula": "La39Se56", "space_group": "P1", "share_of_atoms": 0.84, "formation_energy_eV_per_atom": -2.324, "structure_is_from": "the Materials Project"}, {"formula": "La10Se19", "space_group": "P4_2/n", "share_of_atoms": 0.16, "formation_energy_eV_per_atom": -2.102, "structure_is_from": "the Materials Project"}], "energy_above_that_mixture_meV_per_atom": 42}, "measured": ["Measured on La2Se3 (I-43d): band gap 2.3 eV.", "Measured on La2Se3 (I-43d): cohesive energy 5.11 eV per atom (heats of formation).", "Measured on La2Se3 (cubic, I-43d): density 6.15 g/cm³ (theoretical density).", "Measured on La2Se3 (cubic, I-43d): density 6.15 g/cm³.", "Measured on La2Se3 (I-43d): density 6.32 g/cm³.", "Measured on La2Se3 (I-43d): formation enthalpy -223 kcal/mol (298 K).", "Measured on La2Se3 (cubic, I-43d): formation enthalpy -933 kJ/mol (298 K).", "Measured on La2Se3 (cubic, I-43d): formation enthalpy -933 kJ/mol, or -1.934 eV/atom (298 K)."], "structure": {"cell": {"a": 7.622, "c": 19.794}, "sites": [["La", "12c", 0, 0, 0.1457], ["Se", "18e", 0.2946, 0, 0.25]], "relaxed_in": "r²SCAN+rVV10", "before_relaxation": {"source": "a calculated one from the Alexandria database", "space_group": "R-3c", "cell": {"a": 7.657, "c": 19.921}, "sites": [["La", "12c", 0, 0, 0.1464], ["Se", "18e", 0.2944, 0, 0.25]]}}, "notes_on_the_results": {"notes": ["Through its 6 Se, La shares a face with 1 La, edges with 3 La, and corners with 9 La (La–Se–La 116 to 132°).", "The crystal lies 110 meV per atom above another structure of this formula, one built by analogy with a form of Pm₂Se₃, in space group Pnma. That structure has a formation energy of −2.356 eV per atom and 28.0 Å³ per atom, and is listed with 20 atoms in its primitive cell. On its own mesh of k-points, that structure's gap is 0.8 eV in r²SCAN+rVV10 (a full calculation, which looks between those k-points, may find it up to 1 eV narrower, or closed).", "No moments survive from a start with parallel spins.", "The band gap is indirect, from a point near k = (0.24, 0, 0.67) to a point near k = (0.29, 0.29, 0). The least direct gap lies at a point near k = (0.29, 0.29, 0). Here k is in the reciprocal axes of the conventional cell."], "on_the_method": {"known_error": "On compounds with a large volume per atom in our tests, it missed measured formation enthalpies by 0.06 eV per atom and volumes by 1.7% on average. Its competing phases and elements may have used any of our builds. Put on one zero, their energies agreed within 0.13 meV per atom in nine of ten, but about one magnetic run in fifty ended in another state."}}, "run_times": {"relaxation_and_ground_state": ["The learned potential PET-MAD, first guess at the structure, which DFT may not use (10 atoms): 11 s on 4 vCPUs (AMD EPYC).", "r²SCAN+rVV10 single point, 2 runs (10 atoms): 14 s (3×3×3 k-mesh, spin-polarised) and 15 s (5×5×5 k-mesh) on 4 vCPUs (Intel Xeon).", "r²SCAN+rVV10 relaxation (10 atoms, 3×3×3 k-mesh, 4 steps): 14 s on 4 vCPUs (Intel Xeon).", "r²SCAN+rVV10 single point with band energies, 3 runs (10 atoms, 3×3×3 k-mesh): from 12 s (bands at 11 k-points) to 22 s (bands at 40 k-points) on 4 vCPUs (Intel Xeon), summing to 55 s.", "Together these used 7.3 vCPU-minutes."]}}